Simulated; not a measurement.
{"formula": "Ag4In5", "space_group": "C2/m", "property": "plasma frequency and Fermi velocity", "method": {"name": "r²SCAN", "program": "The DFT code and BoltzTraP2 26.3.1", "known_error": "In our tests on 28 metals, its plasma frequencies missed the measured ones by 13% in the median and were mostly too high, most of all in the magnets Fe and FeSn, at 1.7 and 2.6 times the measured."}, "notes": ["BoltzTraP2 interpolated the bands from 6688 irreducible k-points. The sums over the Fermi surface are at 300 K, without spin–orbit coupling. The plasma frequency is Drude's, unscreened. All electrons are taken to have one mean free path λ, which isn't calculated. Correlations that make electrons heavier are left out."], "structure": {"cell": {"a": 10.667, "b": 3.316, "c": 11.874, "beta": 108.89}, "sites": [["Ag", "4i", 0.3862, 0, 0.3952], ["Ag", "4i", 0.4618, 0, 0.1845], ["In", "2a", 0, 0, 0], ["In", "4i", 0.1211, 0, 0.3955], ["In", "4i", 0.2615, 0, 0.8186]], "relaxed_in": "r²SCAN", "starting_structure": "a calculated one from the Alexandria database"}, "values": {"plasma_frequency_eV": 6.46, "rms_fermi_velocity_1e5_m_per_s": 10.4, "resistivity_times_mean_free_path_1e-16_ohm_m2": 13.1, "lowest_plasma_frequency_eV": 5.89, "highest_plasma_frequency_eV": 7.15, "resistivity_times_mean_free_path_along_best_axis_1e-16_ohm_m2": 10.8, "resistivity_times_mean_free_path_along_worst_axis_1e-16_ohm_m2": 15.3}, "ground_state": {"method": "r²SCAN", "program": "dft", "energy_above_hull_meV_per_atom": 74, "magnetic_order": "none"}, "notes_on_the_results": {"notes": ["The plasma frequency is 7.15 eV along b, 6.27 at 15° from [101] and 5.89 at 8° from [10−1], with a root mean square of 6.46. On their own k-mesh, these sums have 0.33 states per eV and atom at the Fermi level.", "The resistivity times λ is 10.8 × 10⁻¹⁶ Ω m² along b, 13.9 at 9° from [101] and 15.3 at 2° from [10−1], with a harmonic mean of 13.1."]}, "run_times": {"this_property": ["r²SCAN single point with band energies, 15 runs (9 atoms, 240 k-points): from 13 s (bands at 121 k-points) to 37 s (bands at 1,118 k-points) on 16 vCPUs (AMD EPYC), summing to 6.2 min.", "BoltzTraP2, band interpolation and Boltzmann transport, 4 runs (9 atoms): from 10 s (5 bands, 121 irreducible k-points) to 29 s (6 bands, 2,235 irreducible k-points) on 4 vCPUs (AMD EPYC), summing to 67 s.", "BoltzTraP2, band interpolation and Boltzmann transport (9 atoms, 6 bands, 6,688 irreducible k-points): 2.7 min on 32 vCPUs (AMD EPYC).", "Together these used 3.2 vCPU-hours."]}}